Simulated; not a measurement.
{"formula": "Eu2Ge", "space_group": "Pnma", "property": "surface energy and work function", "of": {"face": "(0 0 1)", "termination": "Eu, with Ge at 0.67 Å beneath it as cut"}, "method": {"name": "r²SCAN on a slab", "program": "dft", "known_error": "In our r²SCAN tests on four faces of Fe and Ni, work functions were 0.25 to 1.0 eV too low, and Fe's mean surface energy matched measurement; other magnets' are untested."}, "notes": ["The slab was started in the crystal's magnetic order, and no other was tried at the face.", "The surface stress is rough: in our test on one face of a metal, it went from 0.8 to 1.9 N/m with the mesh and the thickness.", "The moments are sizes, for each element's outermost atoms, however deep those lie. Each is within a sphere whose radius is about 0.4 of its atom's shortest bond, so a change in that bond at the face changes the value by that alone.", "The cut breaks 21.1 Eu–Eu (3.64 to 4.07 Å) and 15.8 Eu–Ge (3.06 to 3.64 Å) bonds per nm², for the two new faces together.", "The slab is bare and stoichiometric. A learned potential (PET-OMat) chose its cut and starting positions, from which r²SCAN relaxed it. A reconstruction may have been missed, and no other thickness was tried.", "The remaining notes are on the crystal's structure and ground state.", "r²SCAN puts Eu's filled 4f levels too high, which narrows the gap of a compound of divalent Eu or closes it, and its volume can be 5% too small.", "r²SCAN can choose the wrong magnetic order in a metal."], "values": {"surface_energy_J_per_m2": 0.69, "work_function_eV": 2.71, "tensile_surface_stress_averaged_over_directions_N_per_m": 0.1, "outer_atoms_move_out_from_slab_middle_A": {"Eu": -0.11}, "moment_within_spheres_of_topmost_atoms_μB": {"Eu": 6.87}, "their_moment_within_spheres_in_the_crystal_μB": {"Eu": 6.89}}, "structure": {"cell": {"a": 7.693, "b": 4.928, "c": 9.433}, "sites": [["Eu", "4c", 0.0249, 0.25, 0.1787], ["Eu", "4c", 0.1522, 0.25, 0.5765], ["Ge", "4c", 0.2467, 0.25, 0.8922]], "relaxed_in": "r²SCAN", "starting_structure": "a measured one from the Crystallography Open Database", "slab": {"atoms": 24, "thickness_A": 18.9, "surface_cell": {"a": 4.93, "b": 7.69, "gamma": 90.0}}}, "ground_state": {"method": "r²SCAN", "program": "dft", "energy_above_hull_meV_per_atom": 0, "magnetic_order": "ferromagnetic"}, "run_times": {"this_property": ["The learned potential PET-OMat, first guess at the structure, which DFT may not use (12 atoms): 13 s on 4 vCPUs (AMD EPYC).", "The learned potential PET-OMat, screening and relaxations of candidate slabs, 3 runs (at most 96 atoms): from 35 s (1 face) to 3.7 min (13 faces) on 16 vCPUs, summing to 5.0 min.", "r²SCAN relaxation in a fixed cell, 4 runs (24 atoms, spin-polarised, cell with vacuum): from 2.1 min (24 k-points, 5 steps) to 3.2 min (32 k-points, 5 steps) on 16 vCPUs (Intel Xeon), summing to 11 min.", "r²SCAN single point, 7 runs (spin-polarised): from 75 s (12 atoms, 616 k-points) to 6.0 min (24 atoms, 88 k-points, cell with vacuum) on 16 vCPUs (Intel Xeon), summing to 20 min.", "Together these used 9.6 vCPU-hours.", "These runs were for 4 cuts of its faces together."]}}